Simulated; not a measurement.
{"title": "Diffusion of Cd through RhAl, by Al vacancies", "series": ["Cd in intermetallic compounds, on a host atom's site", "Guests in RhAl, on the Al site"], "method": "Plane-wave PAW DFT in our DFT code, in a neutral periodic cell of the ideal crystal, of fixed size, at 0 K, with no zero-point energy or spin–orbit coupling. The learned potential PET-OMat-S 1.0 proposed starting structures, and gives none of the values. r²SCAN relaxed them with quicker settings: a 2×2×2 k-mesh, a smearing of 0.2 eV, coarser grids, larger cores for a host's late metals, and plane waves that fade out around 390 eV. r²SCAN's energies are single points at those structures, on a 8×8×8 mesh (interpolated from a coarser one) with that cutoff at 450 eV and a search for lower electronic and magnetic states, and are extrapolated from a smearing of 0.1 eV to none. PBEsol, RPBE and optB86b-vdW gave single points on the coarse mesh, with spin only where r²SCAN has moments and with those structures stretched to each one's own lattice, and take r²SCAN's correction for the mesh.", "search": "The potential found 7 forms and tried 69 paths between them. r²SCAN then made 8 relaxations, screened the saddles that could matter by single points, and made 2 climbing-image elastic bands, from bent starts. No saddle's vibrations were calculated. The search allows one vacancy, within 5.4 Å of the guest, and at most one host atom on a wrong site, so it leaves out clusters of vacancies. This is diffusion through the perfect lattice, while in a real film grain boundaries are often much faster.", "definitions": "The migration barrier is the highest saddle of the lowest path found on which the guest can travel without end, over the defect's lowest form. The pair has to travel as a whole, so the vacancy must also get round the guest, or leave it and come back. A binding energy is positive where the two attract. The activation energies are the highest saddle over the lone guest on its site, with and without the cost of making the vacancy, and hold at low temperature while few guests are paired. But where a vacancy costs less than the binding energy, most guests on these sites are paired in equilibrium, so the one with equilibrium vacancies counts from the pair, and equals the migration barrier. Clusters aren't allowed for. A guest that prefers another sort of site has to pay that difference too. A removed host atom goes to a reservoir at either of two limits. Each is where the host meets that pure element (face-centred cubic Rh; face-centred cubic Al) or, if that comes first, where the other element's vacancies cost nothing. Each method has its own limits, which are named as in r²SCAN. These are outer bounds, which ignore antisites, the host's other compounds and any that the guest would form. A relaxation volume is by how much the defect would swell a free crystal, and directions are on the conventional cell's three axes.", "known_errors": "Against measurements, the main method's activation energies with equilibrium vacancies, taken at a pure element's chemical potential or midway between the two and not at these records' narrower limits, were 51% off on average (2.25 eV, and at worst 101% too high, for Mo in MoSi₂) for 10 cases in TiC, ZrC, NbC, NiAl, MoSi₂, TiSi₂, CoSi₂ and TiN, and 9 were too high. That misses our mark for the values. The other functionals erred alike. The cell's size and the search's limits explain a part. The rest, which wasn't tested, is probably that real samples are off stoichiometry, and diffuse by clusters of defects or along boundaries. So diffusion in a real film may be many decades faster. The barrier wasn't checked apart from the other terms. In tests, a final mesh 1.6 times as dense moved 9 barriers by 0.01 eV on average (0.4% of their size, and 0.03 eV at most), and 21 vacancies' formation energies by 0.03 eV on average (1.4% of their size, and 0.13 eV at most). Cells of twice the size moved 14 barriers by 0.09 eV on average (3.0% of their size, and 0.39 eV at most), and 12 vacancies' formation energies by 0.07 eV on average (2.3% of their size, and 0.29 eV at most). VASP in our DFT code's place moved 7 barriers by 0.01 eV on average (0.3% of their size, and 0.02 eV at most), and 4 vacancies' formation energies by 0.01 eV on average (0.3% of their size, and 0.02 eV at most). The search can miss a lower path or form. Of 53 routes that a test searched again, twice as hard and with other potentials, 4 ended with a saddle or a resting form over 0.1 eV lower, and 2 with one that much higher, by up to 23% of the barrier. Binding energies are less sure in proportion. The denser mesh moved 7 of them by 0.03 eV on average (9% of their size, and 0.06 eV at most), and the larger cells moved 10 by 0.04 eV (10%, and 0.14 eV at most).", "host": {"name": "RhAl", "structure": "CsCl type", "space_group": "Pm-3m (221)", "r²SCAN lattice constants, Å": [2.979, 2.979, 2.979], "r²SCAN bulk modulus, GPa": 213, "supercell": "108 sites, at least 12.64 Å from their images", "formation energy, eV per atom": {"r²SCAN": -1.16, "PBEsol": -1.09, "RPBE": -1.06, "optB86b-vdW": -1.07}, "r²SCAN mean Bader charges, e": {"Rh": -2.15, "Al": 2.15}, "r²SCAN chemical potentials, in eV from the pure elements'": {"Rh-rich (where Al vacancies cost nothing)": {"Rh": -0.2, "Al": -2.13}, "Al-rich (where Rh vacancies cost nothing)": {"Rh": -1.98, "Al": -0.34}}}, "values": {"migration barrier, eV": {"r²SCAN": 2.22, "PBEsol": 2.2, "RPBE": 1.93, "optB86b-vdW": 2.05}, "vacancy's formation energy, eV": {"against pure Al": {"r²SCAN": 2.13, "PBEsol": 2.22, "RPBE": 1.89, "optB86b-vdW": 2.02}, "Rh-rich (where Al vacancies cost nothing)": {"r²SCAN": 0.0, "PBEsol": 0.05, "RPBE": 0.0, "optB86b-vdW": 0.0}, "Al-rich (where Rh vacancies cost nothing)": {"r²SCAN": 1.78, "PBEsol": 1.98, "RPBE": 1.59, "optB86b-vdW": 1.73}}, "activation energy with equilibrium vacancies, eV": {"Rh-rich (where Al vacancies cost nothing)": {"r²SCAN": 2.26, "PBEsol": 2.3, "RPBE": 1.96, "optB86b-vdW": 2.1}, "Al-rich (where Rh vacancies cost nothing)": {"r²SCAN": 4.05, "PBEsol": 4.23, "RPBE": 3.55, "optB86b-vdW": 3.83}}, "binding energy of the lowest pair, eV": {"r²SCAN": -0.04, "PBEsol": -0.05, "RPBE": -0.03, "optB86b-vdW": -0.05}, "activation energy at a fixed concentration of vacancies, eV": {"r²SCAN": 2.26, "PBEsol": 2.25, "RPBE": 1.96, "optB86b-vdW": 2.1}, "r²SCAN binding energy of a pair 5.16 Å apart, partly with the quicker settings, eV": -0.09, "the path's highest hop that moves the guest": {"in which": "the guest moves 2.81 Å", "its top over the lowest pair, eV": {"r²SCAN": 2.22, "PBEsol": 2.2, "RPBE": 1.93, "optB86b-vdW": 2.05}}, "directions": "That barrier is for travel in all three dimensions.", "agreement": "r²SCAN, PBEsol, RPBE and optB86b-vdW put the migration barrier from 1.93 to 2.22 eV, a spread of 13% of r²SCAN's value."}, "rates": {"about": "Each is log₁₀ of a rate in s⁻¹, as ν exp(−E/kT) with that functional's energy. ν is 3.5 THz, the frequency in a sine-shaped well of the limiting hop's r²SCAN height, length and mass. That leaves out the entropy and the number of equivalent hops, which can add two or more decades, and an error of 0.1 eV is 0.75 decades at 400 °C.", "one pair's passages over the highest saddle": {"100 °C": {"r²SCAN": -17.5, "PBEsol": -17.1, "RPBE": -13.5, "optB86b-vdW": -15.1}, "400 °C": {"r²SCAN": -4.1, "PBEsol": -3.9, "RPBE": -1.9, "optB86b-vdW": -2.8}, "800 °C": {"r²SCAN": 2.1, "PBEsol": 2.2, "RPBE": 3.5, "optB86b-vdW": 2.9}}}, "the lowest form, in r²SCAN": {"form": "The guest is on a site of Al, 0.09 Å from its centre. Empty site: Al (2.9 Å from the guest).", "guest's nearest atoms' distances, Å": {"Rh": [2.64, 2.64, 2.64, 2.64, 2.7, 2.7, 2.7, 2.7], "Al": [2.97, 2.97, 2.97, 2.97, 3.06]}, "guest's Bader charge, e": 0.33, "guest's Bader volume, Å³": 14.0, "guest's moment, μB": 0.0, "relaxation volume, Å³": 0.6, "atoms around the guest (x y z from it, Å)": "Rh -1.56 -1.44 1.56; Rh 1.56 -1.44 -1.56; Rh 1.56 -1.44 1.56; Rh -1.56 -1.44 -1.56; Rh -1.53 1.62 1.53; Rh 1.53 1.62 -1.53; Rh -1.53 1.62 -1.53; Rh 1.53 1.62 1.53; Al 2.97 0.07 0.00; Al -2.97 0.07 0.00; Al 0.00 0.07 2.97; Al 0.00 0.07 -2.97; Al 0.00 3.06 0.00"}, "the highest saddle, in r²SCAN": {"on a hop in which": "the guest moves 2.81 Å", "guest's nearest atoms' distances, Å": {"Rh": [2.44, 2.44, 2.44, 2.44]}, "guest's Bader charge, e": 0.46, "guest's Bader volume, Å³": 15.9, "guest's moment, μB": 0.0, "relaxation volume, Å³": 7.5, "atoms around the guest (x y z from it, Å)": "Rh 1.72 0.00 1.73; Rh 1.72 0.00 -1.73; Rh -1.73 0.00 1.72; Rh -1.73 0.00 -1.72; Al 2.95 -1.47 0.00; Al 2.95 1.47 0.00; Al -0.01 1.47 2.95; Al -0.01 -1.47 2.95; Al -0.01 -1.47 -2.96; Al -0.01 1.47 -2.96; Al -2.96 -1.47 0.00; Al -2.96 1.47 0.00"}, "path": {"about": "Energies here are r²SCAN's with the quicker settings, over form A, which is the lowest with the final ones. These hops can be repeated without end, and each round advances the guest by 1.72 Å along [1 -1 1] on average.", "forms": {"A": {"energy, eV": 0.0, "form": "The guest is on a site of Al, 0.09 Å from its centre. Empty site: Al (2.9 Å from the guest)."}, "B": {"energy, eV": 0.03, "form": "The guest is on a site of Al, 0.01 Å from its centre. Empty site: Al (4.2 Å from the guest)."}}, "hops": [{"from": "A", "to": "B", "in which": "an atom of Al moves 2.87 Å", "top, eV": 2.03}, {"from": "B", "to": "A", "in which": "an atom of Al moves 2.87 Å", "top, eV": 2.03}, {"from": "A", "to": "A", "in which": "the guest moves 2.81 Å", "top, eV": 2.21}]}, "run_times": ["r²SCAN relaxation of the perfect supercell, in our DFT code (108 atoms): 87 s on 16 vCPUs (AMD EPYC).", "r²SCAN single points at the full cutoff, on the fine mesh with a search for lower electronic states, and on the coarse mesh, in our DFT code, 7 runs (107 to 108 atoms): 43 to 52 s each on one H100.", "single points in PBEsol, RPBE, optB86b-vdW, in our DFT code, 4 runs (107 to 108 atoms): 9 to 20 s each on one H100.", "relaxations of a reference crystal or molecule in each functional, in our DFT code, 8 runs (1 to 2 atoms): 5 to 22 s each on 8 vCPUs (AMD EPYC, Intel Xeon 6975P-C, Intel Xeon Platinum 8488C).", "a search for forms and paths with the learned potential PET-OMat-S 1.0, which only proposes structures (107 atoms): 843 s on 8 vCPUs (AMD EPYC).", "a stretch of the search for the lowest path, which is many r²SCAN relaxations and elastic bands, in our DFT code (107 atoms): 65 s on one H100.", "a search for single sites' forms with the learned potential PET-OMat-S 1.0, which only proposes structures, 2 runs (107 to 108 atoms): 33 to 154 s each on 4 vCPUs (AMD EPYC, Intel Xeon).", "r²SCAN relaxations of one site, in our DFT code, 2 runs (107 to 108 atoms): 44 to 57 s each on 8 vCPUs (AMD EPYC, AMD EPYC 9755)."]}